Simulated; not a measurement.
{"material": "amorphous Ge₄₆Zn₃₄Ti₂₀ oxide", "family": "optical oxide films and glasses", "design": {"base": "Ge", "second": "Zn", "second_percent": 34, "third": "Ti", "third_percent": 20, "fourth": null, "fourth_percent": 0}, "nominal_atomic_percent": {"Ge": 17.29, "O": 62.41, "Ti": 7.52, "Zn": 12.78}, "method": "One cell of this glass, which learned potentials quenched from the melt and DFT then relaxed. One cell's values scatter about the glass's. Springs kept the hot anions from pairing. So fast a quench leaves more disorder than a real glass has, and the composition may really crystallise or unmix. VASP then calculated the cells in r²SCAN+rVV10 at one k-point, without spin. A cell counts as relaxed if no force is over 0.15 eV/Å. A learned potential proposes how the ions follow a strain or a field, and directions in which it slides are pinned. That can leave one cell's modulus a fifth too high. The moduli are Voigt's averages, an upper bound. Neighbours are counted within 1.32 times the cation's usual distance to its three nearest anions, and their means are over the cations. The mean bond length averages each kind of bond's median. The formation energy is from the elements' crystals and molecules, whose runs had their own cutoff and k-meshes, with no correction. The electrons' responses are plain r²SCAN's. The spectrum is of independent electrons on a finer mesh, with the empty bands raised by HSE06's shift. Tauc's line is fitted where α is 30,000 to 200,000 per cm, and no gap is given where it ends well below the cells' lowest transitions. The index is at 633 nm, from ε∞ in a finite field, with that spectrum's dispersion.", "check_against_measurements": {"summary": "Against measurements on dense films and bulk glasses of oxides and oxynitrides, this method's mean error, and its root-mean-square error in a change, were: density 1% low and 5% (45 cases); Young's modulus 18% low and 21% (29 cases); index 1% high and 3% (34 cases); dielectric constant κ 3% low and 37% (76 cases); Tauc gap 13% low and 23% (31 cases, and 1 with no value). Over amorphous materials of all sorts, they were 1% high and 2% for 50 bond lengths, and 1% high and 13% for 53 coordination numbers. No formation energy or thermal conductivity was compared.", "properties": {"density": {"bar": "met", "least_change_taken_as_resolved": "12%"}, "Young's modulus": {"bar": "missed, with an error in a change of 21% (23% among films), against a bar of 11% and 64% for predicting no change", "least_change_taken_as_resolved": "26%"}, "refractive index": {"bar": "missed, with an error in a change of 4.1% among films, against a bar of 3.5% and 19% for predicting no change", "least_change_taken_as_resolved": "7%"}, "dielectric constant κ": {"bar": "missed, with an error in a change of 37% (45% among films), against a bar of 15% and 90% for predicting no change", "least_change_taken_as_resolved": "57%"}, "Tauc gap": {"bar": "missed, with an error in a change of 23%, against a bar of 9% and 39% for predicting no change", "least_change_taken_as_resolved": "26%"}, "mean bond length": {"bar": "missed, with an error in a change of 2.7% among films, against a bar of 2% and 22% for predicting no change", "least_change_taken_as_resolved": "4%"}, "mean coordination number": {"bar": "missed, with an error in a change of 13% (15% among films), against a bar of 10% and 69% for predicting no change", "least_change_taken_as_resolved": "17%"}}}, "atoms_in_the_cell": {"Ge": 17, "O": 63, "Ti": 8, "Zn": 13}, "density_g_per_cm3": 4.625, "youngs_modulus_gpa": 88.542, "mean_coordination": 4.658, "mean_bond_length_angstrom": 1.897, "formation_energy_ev_per_atom": -2.061, "static_dielectric_constant": 12.379, "refractive_index": 1.96, "tauc_gap_ev": 4.499, "bulk_modulus_gpa": 74.068, "shear_modulus_gpa": 34.035, "electronic_dielectric_constant": 3.71, "hse06_gap_between_levels_at_gamma_ev": 4.399, "failures": [], "structure_from_the_learned_potential": {"cubic_cell_side_angstrom": 10.815, "positions_angstrom": {"Ge": [[9.394, 9.587, 3.882], [8.19, 3.717, 5.194], [7.285, 6.544, 0.249], [4.42, 0.13, 6.064], [5.986, 3.876, 0.082], [8.485, 6.268, 7.962], [4.765, 0.971, 10.695], [2.043, 4.593, 6.835], [8.995, 1.587, 3.571], [10.245, 8.601, 6.74], [7.916, 6.349, 4.731], [4.764, 3.356, 5.841], [0.814, 1.219, 1.594], [4.263, 7.594, 1.43], [1.718, 7.297, 10.179], [7.49, 10.653, 9.366], [1.334, 4.093, 1.858]], "O": [[1.482, 0.551, 8.698], [4.863, 8.955, 2.405], [5.532, 7.452, 0.159], [7.197, 3.227, 9.851], [6.561, 5.16, 1.093], [7.028, 4.798, 4.432], [1.314, 3.764, 3.581], [0.505, 4.172, 6.16], [4.763, 7.65, 7.898], [4.374, 10.439, 9.525], [2.835, 4.005, 0.996], [3.02, 3.597, 5.727], [2.341, 9.245, 2.982], [7.933, 3.029, 6.764], [9.18, 5.295, 5.62], [2.915, 8.164, 0.434], [5.037, 1.737, 6.612], [2.038, 1.172, 2.827], [9.587, 0.322, 4.735], [5.432, 2.562, 1.122], [0.968, 10.728, 0.405], [1.186, 1.334, 6.121], [7.42, 6.812, 6.622], [10.041, 2.186, 8.857], [7.4, 1.987, 4.591], [0.504, 2.809, 0.931], [4.777, 4.729, 9.847], [8.937, 10.519, 10.36], [3.252, 10.041, 7.037], [5.416, 0.576, 3.007], [2.079, 3.615, 8.315], [1.988, 8.423, 8.842], [9.183, 6.265, 3.4], [1.132, 8.767, 6.176], [5.005, 3.109, 4.131], [7.925, 7.78, 1.356], [3.652, 0.296, 1.067], [5.991, 10.169, 6.022], [7.167, 6.431, 9.226], [6.985, 9.151, 8.682], [6.658, 7.512, 4.245], [10.314, 10.149, 7.546], [2.506, 6.209, 7.174], [9.168, 8.501, 5.323], [0.329, 5.511, 2.118], [3.655, 7.861, 5.362], [2.089, 5.661, 9.938], [9.03, 5.902, 0.319], [7.647, 1.073, 8.18], [5.352, 4.649, 6.771], [3.457, 0.442, 4.664], [7.973, 10.082, 2.971], [3.888, 2.275, 9.887], [6.493, 0.388, 10.776], [0.321, 7.699, 0.379], [0.964, 6.433, 4.666], [10.373, 8.631, 2.795], [3.954, 6.349, 2.57], [9.864, 7.364, 7.911], [10.08, 0.775, 2.296], [9.105, 4.725, 8.371], [9.585, 3.176, 4.178], [7.868, 1.974, 2.206]], "Ti": [[9.793, 6.833, 1.616], [3.094, 7.924, 7.093], [3.048, 3.957, 9.983], [3.614, 10.604, 2.826], [10.779, 5.114, 4.301], [8.458, 3.005, 8.554], [1.36, 10.657, 7.065], [6.07, 2.159, 2.965]], "Zn": [[10.507, 0.356, 9.498], [2.015, 2.181, 4.547], [4.817, 6.947, 4.143], [5.236, 8.736, 9.538], [8.234, 0.289, 1.248], [1.884, 8.05, 4.368], [5.411, 5.79, 8.27], [1.015, 9.125, 1.581], [2.512, 10.212, 9.906], [7.082, 1.082, 6.339], [0.5, 2.575, 7.512], [6.75, 8.691, 2.634], [6.423, 8.489, 6.856]]}}, "structure_relaxed_by_dft": {"cubic_cell_side_angstrom": 10.766, "positions_angstrom": {"Ge": [[9.36, 9.538, 3.887], [8.143, 3.707, 5.176], [7.231, 6.497, 0.275], [4.407, 0.15, 6.043], [5.913, 3.847, 0.075], [8.455, 6.211, 7.944], [4.769, 0.958, 10.642], [2.023, 4.583, 6.791], [8.988, 1.596, 3.543], [10.199, 8.553, 6.742], [7.878, 6.344, 4.733], [4.746, 3.354, 5.808], [0.865, 1.267, 1.534], [4.194, 7.528, 1.451], [1.651, 7.257, 10.115], [7.488, 10.551, 9.329], [1.391, 4.139, 1.836]], "O": [[1.509, 0.566, 8.641], [4.801, 8.896, 2.421], [5.47, 7.385, 0.178], [7.125, 3.175, 9.808], [6.489, 5.106, 1.12], [6.984, 4.793, 4.403], [1.296, 3.761, 3.551], [0.478, 4.153, 6.134], [4.738, 7.627, 7.864], [4.4, 10.405, 9.422], [2.918, 4.045, 1.016], [3.003, 3.603, 5.672], [2.293, 9.245, 2.978], [7.864, 3.023, 6.751], [9.136, 5.282, 5.622], [2.852, 8.104, 0.445], [5.015, 1.752, 6.613], [2.1, 1.226, 2.76], [9.601, 0.329, 4.713], [5.389, 2.491, 1.091], [0.978, 10.693, 0.375], [1.173, 1.352, 6.08], [7.378, 6.768, 6.611], [9.988, 2.154, 8.848], [7.388, 1.97, 4.565], [0.598, 2.859, 0.843], [4.722, 4.689, 9.763], [8.932, 10.408, 10.328], [3.23, 9.999, 6.997], [5.42, 0.541, 2.973], [2.059, 3.582, 8.26], [1.969, 8.399, 8.792], [9.149, 6.232, 3.398], [1.12, 8.733, 6.149], [4.994, 3.062, 4.103], [7.867, 7.761, 1.361], [3.646, 0.226, 1.024], [5.976, 10.129, 5.976], [7.126, 6.362, 9.201], [6.984, 9.048, 8.642], [6.619, 7.507, 4.25], [10.25, 10.115, 7.529], [2.494, 6.189, 7.156], [9.107, 8.447, 5.325], [0.365, 5.545, 2.095], [3.641, 7.845, 5.339], [1.996, 5.608, 9.898], [8.965, 5.841, 0.351], [7.622, 1.033, 8.148], [5.321, 4.696, 6.683], [3.448, 0.467, 4.635], [7.95, 10.062, 2.976], [3.828, 2.247, 9.849], [6.49, 0.333, 10.745], [0.247, 7.705, 0.336], [0.968, 6.404, 4.676], [10.329, 8.576, 2.796], [3.859, 6.303, 2.614], [9.832, 7.316, 7.92], [10.083, 0.836, 2.256], [9.091, 4.671, 8.364], [9.551, 3.189, 4.157], [7.843, 1.981, 2.179]], "Ti": [[9.742, 6.807, 1.615], [3.073, 7.905, 7.065], [2.999, 3.91, 9.927], [3.604, 10.556, 2.809], [10.724, 5.094, 4.293], [8.41, 2.966, 8.538], [1.355, 10.63, 7.018], [6.054, 2.133, 2.934]], "Zn": [[10.483, 0.325, 9.452], [2.022, 2.178, 4.507], [4.801, 6.865, 4.166], [5.219, 8.683, 9.511], [8.215, 0.292, 1.231], [1.89, 7.999, 4.326], [5.379, 5.773, 8.223], [0.988, 9.102, 1.559], [2.54, 10.171, 9.855], [7.08, 1.058, 6.309], [0.45, 2.584, 7.47], [6.688, 8.696, 2.636], [6.386, 8.449, 6.809]]}}, "run_times": ["melt and quench on the learned potential PET-MAD-S 1.6 (with VASP's single points, to correct its pressure), 6 runs (98 to 101 atoms): 6,883 to 9,855 s each on 4 vCPUs (AMD EPYC, Intel Xeon).", "r²SCAN+rVV10 relaxation in VASP, 6 runs (98 to 101 atoms): 897 to 2,594 s each on 16 vCPUs (AMD EPYC, Intel Xeon).", "r²SCAN response to a field in VASP, 4 runs (101 atoms): 1,304 to 2,882 s each on 16 vCPUs (AMD EPYC, Intel Xeon).", "r²SCAN+rVV10 force constants in VASP, 4 runs (101 atoms): 1,126 to 1,982 s each on 16 vCPUs (AMD EPYC, Intel Xeon).", "r²SCAN+rVV10 elastic constants in VASP, 6 runs (98 to 101 atoms): 1,934 to 3,219 s each on 16 vCPUs (AMD EPYC, Intel Xeon).", "HSE06 levels in VASP, 4 runs (101 atoms): 372 to 444 s each on 16 vCPUs (AMD EPYC).", "r²SCAN optical spectrum in VASP, 4 runs (101 atoms): 656 to 1,270 s each on 16 vCPUs (AMD EPYC, Intel Xeon)."]}